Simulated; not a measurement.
{"formula": "La2Si2O7", "space_group": "P2_1/c", "property": "orbital make-up of the electronic states", "method": {"name": "r²SCAN, with Löwdin's projections of the states", "program": "our DFT code", "known_error": "In our tests on 61 crystals, our DFT code and VASP agreed within 0.05 eV on a centre and 1 point on a share nine times in ten, but another choice of orbitals often changes a share by 10 to 60% of itself, and typically moves a centre by 0.1 eV, or by 0.3 for an early metal's d and 0.7 for a metal's p."}, "notes": ["Our DFT code projects the states on free atoms' orbitals, made orthogonal by Löwdin's method, and our own script averages over energy, so counts and shares are approximate.", "A shell's centre is the mean energy of the middle 80% of its filled states, over all its element's atoms, and its marks are the means around their 10% and 90% points. Its count includes its share of the bonds, so a formally empty shell has one too.", "What a shell has below the lowest energy that is counted, as in the 2s bands of N, O and F, is left out, so its count can be short.", "Energies are from the valence-band top, and states are counted down to −12 eV. A shell may have gaps between its marks, so its centre is a mean and needn't be a level. Weight in a distant band can pull a mark far out, and the centre too.", "The shares of the highest filled and the lowest empty state are means over any states that are degenerate with them. Those within 0.3 eV can differ, since a flatter band nearby can outweigh that state.", "The rest of the states lies in shells that aren't named, such as most elements' outer s, or in no orbital, as between the atoms. At the lowest empty state it is so large that the named shells are a poor description. Most metals' empty p shells aren't projected on, so their neighbours' counts and shares take in part of that weight.", "The d shell of La is wide enough to take in part of the neighbours' states, so its weight in the filled states can be too high.", "The f shell of La is empty in the free atom, so its count is mixed in from other states, and its weight in the filled states depends much on the projection.", "r²SCAN puts the empty f levels of La too low, so their share of the lowest empty states can be too high.", "The remaining notes are on the crystal's structure and ground state.", "A crystal with this formula and space group has been made, but this one began from another, predicted structure, and needn't have the same arrangement of atoms.", "The gap in r²SCAN is typically 20 to 30% too narrow, by our tests."], "caution": "The crystal's structure or ground state is in some doubt; see the notes after the results.", "values": {"filled_shells": {"La 5d": {"electrons_per_atom": 1.1, "centre_eV": -2.51, "lower_mark_eV": -4.4, "upper_mark_eV": -0.7}, "La 4f": {"electrons_per_atom": 0.2, "centre_eV": -1.48, "lower_mark_eV": -3.8, "upper_mark_eV": -0.3}, "Si 3p": {"electrons_per_atom": 0.9, "centre_eV": -3.65, "lower_mark_eV": -5.8, "upper_mark_eV": -1.9}, "O 2p": {"electrons_per_atom": 5.0, "centre_eV": -2.01, "lower_mark_eV": -4.7, "upper_mark_eV": -0.4}}, "shares_within_0.3_eV_of_the_valence_band_top_percent": {"O 2p": 94, "La 5d": 2, "La 4f": 2, "the rest": 2}, "shares_within_0.3_eV_of_the_conduction_band_bottom_percent": {"La 4f": 38, "La 5d": 26, "O 2p": 3, "Si 3p": 2, "the rest": 31}, "shares_of_the_highest_filled_state_percent": {"O 2p": 95, "La 4f": 2, "La 5d": 1, "the rest": 2}, "shares_of_the_lowest_empty_state_percent": {"La 4f": 20, "La 5d": 15, "Si 3p": 3, "O 2p": 2, "the rest": 60}}, "structure": {"cell": {"a": 4.713, "b": 11.574, "c": 5.885, "beta": 95.57}, "sites": [["La", "4e", 0.3769, 0.1478, 0.5942], ["Si", "4e", 0.1382, 0.6086, 0.3656], ["O", "2a", 0, 0, 0], ["O", "4e", 0.1194, 0.1938, 0.2323], ["O", "4e", 0.2839, 0.5556, 0.1463], ["O", "4e", 0.3681, 0.6773, 0.5384]], "relaxed_in": "r²SCAN", "starting_structure": "a calculated one from the Open Quantum Materials Database"}, "ground_state": {"method": "r²SCAN", "program": "our DFT code", "energy_above_hull_meV_per_atom": 57, "magnetic_order": "none"}, "notes_on_the_results": {"notes": ["The remaining notes are on the crystal's structure and ground state.", "The crystal lies 57 meV per atom above another structure of this formula, in space group P4_1."]}, "run_times": {"this_property": ["Our DFT code, r²SCAN single point with density of states (22 atoms, 90 k-points, 600-point k-mesh for the density of states): 36 s on 16 vCPUs (AMD EPYC)."]}}